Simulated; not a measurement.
{"formula": "Cs2Ag2HfS4", "space_group": "C222", "property": "lattice thermal conductivity", "of": {"temperature_K": 300}, "method": {"name": "the phonons' Boltzmann equation with three-phonon, four-phonon and isotope scattering, and wave-like tunnelling between branches, on forces from r²SCAN+rVV10", "program": "The DFT code, phono3py 4.13 and FourPhonon 1.3, with our own scripts for the force constants", "known_error": "In our test of r²SCAN near 300 K on 7 crystals with such strongly damped phonons, it was typically a factor of 1.4 from the measured value, and mostly too low."}, "notes": ["The crystal is taken as perfectly ordered, and any mixing of its elements on one kind of site, as in a solid solution, would usually lower the conductivity, and greatly if their masses differ widely.", "The conductivity is a mean over directions, for the perfect lattice as it is at 0 K, whether or not that survives to this temperature.", "The force constants were fitted to the forces in 158 randomly displaced supercells, with Born charges found by perturbation theory with r²SCAN.", "The strongest bonds set the cubic forces' share, which says little of a loosely held atom.", "The carriers' medians are weighted by the heat that each mode carries, and that of the free path needn't be the product of the other two. These medians follow whichever modes still carry the heat, so more scattering can raise them.", "Branches are counted from the lowest at each wavevector.", "The phonons' mesh has 1,210 wavevectors, and a listed mode's share of the heat is that of all its equivalent wavevectors together. The modes nearest Γ also stand for the longer waves that the mesh misses, so their shares, and those of the lowest frequencies, depend on the mesh. The four-phonon rates are sampled at random, so the lifetime and share of a mode that is scattered mostly that way can be far off.", "Tunnelling between branches is in the conductivity, and is left out of the shares of the heat and of the medians.", "An element's sites are numbered in the order in which the structure lists them.", "Wavevectors q are in the reciprocal axes of the conventional cell.", "The values leave out spin–orbit coupling.", "The remaining notes are on the crystal's structure and ground state.", "r²SCAN+rVV10 puts Cu's and Ag's filled d levels too high, so such a compound's gap is typically 0.6 to 1.1 eV too narrow, and can close."], "caution": "Some of these results are doubtful; see the notes after them.", "structure": {"cell": {"a": 6.102, "b": 13.798, "c": 6.087}, "sites": [["Cs", "4k", 0.25, 0.25, 0.2731], ["Ag", "2a", 0, 0, 0], ["Ag", "2c", 0.5, 0, 0.5], ["Hf", "2b", 0, 0.5, 0], ["S", "8l", 0.2262, 0.3979, 0.7752]], "relaxed_in": "r²SCAN+rVV10", "starting_structure": "a calculated one, made by putting other elements into a structure from the Materials Project or the Crystallography Open Database and relaxing it with the learned potential PET-OMat"}, "values": {"conductivity_W_per_m_K": 0.68, "conductivity_by_axis_W_per_m_K": {"a": 0.72, "b": 0.46, "c": 0.86}, "isotopically_pure_conductivity_W_per_m_K": 0.68, "conductivity_in_100_nm_grains_W_per_m_K": 0.56, "conductivity_by_axis_within_one_100_nm_grain_W_per_m_K": {"a": 0.61, "b": 0.35, "c": 0.73}, "frequency_below_which_heat_is_carried_in_100_nm_grains_cm-1": {"50%": 37, "90%": 94}, "percent_of_heat_by_the_lowest_three_branches_in_100_nm_grains": 51, "lattice_thermal_diffusivity_mm2_per_s": 0.5, "isochoric_heat_capacity_MJ_per_m3_K": 1.37, "heat_carriers": {"median_free_path_nm": 8.8, "median_speed_km_per_s": 1.5, "median_lifetime_ps": 6.3, "percent_of_heat_capacity_that_carries_half_the_heat": 1.3}, "frequency_below_which_heat_is_carried_cm-1": {"50%": 29, "90%": 92}, "percent_of_heat_by_frequency_cm-1": {"0 to 20": 31, "20 to 40": 31, "40 to 60": 12, "60 to 80": 9, "80 to 100": 10, "100 to 120": 4, "over 120": 3}, "percent_of_heat_by_branch": {"1": 19, "2": 20, "3": 20, "4": 7, "5": 2, "6": 1, "7 to 27": 31}, "modes_that_carry_the_most_heat": [{"branch": 3, "at": "q = (0, 0, 1/11)", "equivalent_wavevectors": 2, "frequency_cm-1": 17, "speed_km_per_s": 3.3, "lifetime_ps": 35, "percent_of_heat": 3.3}, {"branch": 3, "at": "q = (0, 1/5, 0)", "equivalent_wavevectors": 2, "frequency_cm-1": 14, "speed_km_per_s": 2.8, "lifetime_ps": 52, "percent_of_heat": 3.3}, {"branch": 3, "at": "q = (1/11, 0, 1/11)", "equivalent_wavevectors": 4, "frequency_cm-1": 22, "speed_km_per_s": 3.0, "lifetime_ps": 24, "percent_of_heat": 3.0}, {"branch": 3, "at": "q = (1/11, 0, 0)", "equivalent_wavevectors": 2, "frequency_cm-1": 17, "speed_km_per_s": 3.2, "lifetime_ps": 30, "percent_of_heat": 2.7}, {"branch": 2, "at": "q = (0, 1/5, 1/11)", "equivalent_wavevectors": 4, "frequency_cm-1": 12, "speed_km_per_s": 1.6, "lifetime_ps": 59, "percent_of_heat": 2.3}, {"branch": 2, "at": "q = (1/11, 1/5, 0)", "equivalent_wavevectors": 4, "frequency_cm-1": 12, "speed_km_per_s": 1.7, "lifetime_ps": 48, "percent_of_heat": 2.0}, {"branch": 1, "at": "q = (1/11, 1/5, 1/11)", "equivalent_wavevectors": 8, "frequency_cm-1": 14, "speed_km_per_s": 1.6, "lifetime_ps": 27, "percent_of_heat": 1.7}, {"branch": 3, "at": "q = (1/11, 1/5, 1/11)", "equivalent_wavevectors": 8, "frequency_cm-1": 25, "speed_km_per_s": 2.7, "lifetime_ps": 8.8, "percent_of_heat": 1.7}], "heat_capacity_weighted_anharmonic_linewidth_percent_of_frequency": 4.7, "cubic_forces_at_classical_thermal_displacements_percent_of_harmonic": 20, "four_phonon_percent_of_heat_carrying_phonons_scattering": 21, "tunnelling_percent_of_conductivity": 13}, "ground_state": {"method": "r²SCAN+rVV10", "program": "dft", "energy_above_hull_meV_per_atom": 0, "magnetic_order": "none"}, "notes_on_the_results": {"notes": ["The conductivity would be 29% higher without four-phonon scattering, and 1% lower in the relaxation-time approximation.", "Our own correction for the longest sound waves, which phono3py's mesh samples poorly, gives 10% of the conductivity.", "The grains' walls are taken to scatter every phonon. The conductivity in grains includes 0.09 W/(m K) of tunnelling, which was calculated again with the walls' scattering added to the modes' widths. The values by axis within one grain include tunnelling.", "Tunnelling isn't calculated again for the mean values without four-phonon scattering and with one isotope of each element, but is held at 0.09 W/(m K).", "By the fitted force constants, the lowest optical mode at Γ is 31 cm⁻¹, with 72% of its kinetic energy on Cs and 22% on Ag (21% on Ag2); and the lowest mode of the waves that double the cell, at q = (1/2, 1/2, 1/2), is 26 cm⁻¹, with 70% of its kinetic energy on Ag (36% on Ag2 and 34% on Ag1) and 21% on Cs. Under 40 cm⁻¹ the fit can be off by tens of cm⁻¹, and can hide a weak instability. A mode can be low because its atoms are heavy, so these shares needn't show which atom is held most loosely.", "At 300 K its phonons are strongly damped. Heat then also shifts their frequencies, which is left out, and can change the value by a third or more.", "A separate calculation of its harmonic spectrum, by frozen waves, found no imaginary mode at its own wavevectors."]}, "run_times": {"this_property": ["Drawing of randomly displaced supercells: 1 s on 4 vCPUs (AMD EPYC).", "r²SCAN+rVV10 single point, 156 runs: from 6 s (27 atoms, 9 k-points) to 30 s (45 atoms, 6 k-points) on 16 vCPUs, summing to 37 min.", "r²SCAN+rVV10 single point, 6 runs (27 atoms, 2×2×2 k-mesh): 30 to 33 s each on 4 vCPUs (Intel Xeon), summing to 3.1 min.", "r²SCAN DFPT permittivity and Born charges with their ground state (9 atoms, 64 k-points, further k-points of its own for the field's response): 18 s on 16 vCPUs (Intel Xeon).", "phono3py and FourPhonon, phonon Boltzmann transport with three-phonon scattering and randomly sampled four-phonon processes, after a fit of force constants to given forces (9 atoms, 1,210 three-phonon q-points): 3.5 min on 16 vCPUs (AMD EPYC).", "Together these used 11 vCPU-hours."]}}